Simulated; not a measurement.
{"material": "amorphous SiO₂/largely crystalline HfO₂ with an oxide layer of 50% Cs and 50% Tl", "family": "dipole layers between amorphous silica and largely crystalline hafnia", "design": {"dopant": "Tl", "codopant": "Cs", "share": 50}, "added_cations_1e14_per_cm2": {"Cs": 3.63, "Tl": 3.63}, "method": "Learned potentials made this structure. NEP89 quenched the two films, and PET-MAD relaxed them, and then, with every mass set to 25 u, melted the middle of the stack at 5000 K, held it at 3200 K for 4.5 ps, cooled it to 1400 K in 9 ps and then to 100 K, and relaxed it. r²SCAN at 500 eV (PAW, Γ point, dipole correction) then relaxed it for up to 12 steps, towards 0.12 eV/Å. Atoms tagged 0 stayed where the potentials put them, and those tagged 2 moved as one body. The undoped stacks' and crystalline oxides' values were calculated beforehand in the DFT code, with the same PAW files. A threshold shift is the vacuum step of a blank, which is the same stack with a layer of HfO₂, less this stack's.", "check_against_measurements": "This method missed its check: for six elements, differences between mean shifts were 0.32 V off, where 0.25 was allowed and predicting no change gives 0.44. That supports a large change's direction, and not its size. The other quantities are unchecked. No measured shift was compared for Cs. No measured shift was compared for Tl.", "limits": "There is no silicon channel, gate metal or fixed charge, and the layer was put at the interface by hand. The potentials have no explicit long-range electrostatics. PET-MAD's energies favour large dipoles more than r²SCAN's do, so it probably exaggerates differences between layers. The slab's free faces can set its gap. The melt's height is fixed by an assumed volume for each oxide, which the added thickness mostly repeats.", "note": "This is one small glass. Its step scatters from glass to glass by 0.6 to 1.2 V, depending on the layer, so only the mean of many is a prediction. A state's shares are as the DFT code divides it among the atoms, and another division would give other shares.", "zero_of_the_shifts": "The blank only adds HfO₂ to HfO₂, which should shift nothing, yet its vacuum step lies 0.26 ± 0.05 V from that of the stack with no layer, for an unknown cause. So the zero of these shifts is unsure by about that much, and those from the blank were mostly more negative than the measured ones.", "threshold_shift_of_all_cells_V": {"mean": -1.722, "standard_error": 0.103, "cells": 122, "mean_from_the_stack_with_no_layer": -1.457}, "r2SCAN": {"vacuum_step_hafnia_less_silica_eV": 0.675, "slab_gap_eV": 3.11, "highest_filled_state_shares": {"O": 0.57, "Si": 0.0, "Hf": 0.05, "Cs": 0.02, "Tl": 0.37}, "lowest_empty_state_shares": {"O": 0.3, "Si": 0.01, "Hf": 0.05, "Cs": 0.06, "Tl": 0.58}, "threshold_shift_V": -2.07, "largest_force_left_eV_per_angstrom": 0.276, "dopants": {"Cs": {"effective_coordination_number": 4.75, "oxygen_bond_angstrom": 3.101, "share_of_its_oxygens_on_Si": 0.47, "share_of_its_oxygens_on_Hf": 0.53}, "Tl": {"effective_coordination_number": 2.28, "oxygen_bond_angstrom": 2.361, "share_of_its_oxygens_on_Si": 0.12, "share_of_its_oxygens_on_Hf": 0.88}}, "Si_O_Si_bridges": 47, "oxygens_on_one_Si": 2, "O_O_bonds": 0}, "structure_from_the_learned_potentials": {"cell_angstrom": [10.5, 10.5, 30.0], "elements": "O O Si O Si O O O O O Si Si O O O O O O O Si O O Si O O O O O Si O O O O Si O Si O Si O O Si O O O Si O O O Si O Si Si Si Si Si O O O O O O O O O Si Si Si Si O Si O Si O O O Hf O O O O O O O Hf Hf O O O O O Hf Hf O O O O O O Hf Hf O O Hf O Hf O O Hf Hf O Hf Hf O O Hf O Hf O O Hf O O O O O O Hf O Hf O O Hf O O O Hf O Hf Hf O O Hf Hf O Cs O Cs Cs O O Tl Tl Cs Tl O Tl", "tags": "111011001000011111000100110010101011101010011011010000000011000001111111212212121112222111212211112111111221122112221222212122221122111211222112111111111111", "positions_angstrom": [[2.089, 3.361, 11.985], [10.205, 4.705, 9.59], [2.013, 0.685, 9.589], [2.556, 7.418, 8.787], [1.166, 1.987, 12.001], [7.762, 1.555, 13.415], [2.048, 0.667, 7.96], [3.734, 3.728, 6.027], [1.619, 9.598, 9.904], [0.396, 8.59, 7.743], [4.088, 7.032, 8.437], [5.14, 9.681, 6.908], [4.251, 5.845, 7.349], [1.756, 0.776, 12.781], [4.528, 9.992, 11.097], [8.064, 3.995, 12.544], [0.149, 7.388, 10.016], [0.786, 5.639, 11.788], [7.866, 5.01, 7.638], [4.957, 4.532, 6.711], [5.914, 10.472, 8.109], [8.195, 0.028, 9.39], [1.022, 4.642, 8.6], [4.654, 8.32, 7.647], [6.095, 1.512, 10.188], [6.601, 8.748, 10.293], [7.579, 8.41, 7.938], [7.849, 2.363, 8.377], [8.665, 2.495, 12.454], [9.134, 9.117, 5.866], [10.243, 2.461, 12.743], [1.551, 3.405, 7.688], [7.188, 4.245, 10.011], [1.189, 8.236, 9.091], [6.596, 9.85, 12.726], [10.172, 5.962, 10.642], [5.003, 7.742, 12.207], [7.139, 3.821, 8.457], [3.461, 5.61, 11.872], [9.204, 5.132, 5.495], [2.148, 4.829, 11.349], [6.347, 9.361, 5.832], [3.873, 10.435, 6.235], [2.214, 4.856, 9.704], [5.714, 9.058, 11.621], [7.524, 7.031, 5.751], [6.101, 5.525, 11.922], [0.9, 1.584, 10.383], [2.306, 0.413, 6.377], [3.411, 1.417, 10.111], [7.704, 5.474, 6.089], [7.001, 9.549, 8.933], [0.225, 5.644, 5.882], [2.143, 3.384, 6.147], [7.676, 8.526, 6.313], [5.615, 3.677, 7.928], [6.231, 4.824, 5.682], [2.024, 1.841, 5.643], [4.834, 6.599, 9.806], [8.578, 1.973, 10.94], [0.423, 7.21, 5.426], [0.58, 5.734, 7.476], [1.295, 9.807, 5.711], [1.266, 4.502, 5.318], [0.193, 8.676, 6.151], [4.813, 6.348, 11.412], [7.51, 4.98, 11.394], [7.654, 1.512, 9.736], [8.662, 6.133, 11.201], [6.26, 0.81, 13.505], [5.124, 1.58, 12.516], [4.736, 1.092, 10.987], [9.213, 6.88, 22.848], [7.62, 3.04, 20.411], [7.463, 9.632, 24.621], [5.716, 8.344, 24.242], [3.985, 0.263, 21.046], [2.218, 4.36, 22.658], [2.322, 7.955, 18.966], [3.967, 1.95, 24.68], [2.382, 2.673, 18.933], [5.556, 2.76, 18.951], [5.65, 5.525, 19.007], [9.22, 3.101, 24.246], [0.465, 0.516, 23.147], [5.721, 4.352, 22.661], [0.469, 1.95, 24.675], [5.66, 0.24, 18.986], [0.559, 0.266, 20.965], [2.336, 5.424, 19.015], [9.214, 8.344, 24.24], [9.21, 9.438, 20.491], [3.96, 9.634, 24.616], [7.464, 7.192, 24.668], [7.419, 5.513, 21.003], [2.368, 0.146, 18.989], [3.978, 5.482, 21.038], [9.274, 8.112, 18.853], [7.465, 5.761, 23.141], [7.326, 1.51, 19.124], [7.405, 0.258, 21.004], [0.697, 6.736, 17.155], [5.733, 9.38, 20.532], [0.448, 1.423, 17.113], [2.199, 9.338, 20.565], [3.962, 7.194, 24.667], [3.965, 4.389, 24.613], [2.164, 4.074, 20.47], [0.674, 1.363, 19.025], [0.461, 9.635, 24.612], [3.964, 5.763, 23.141], [7.442, 6.901, 18.943], [7.454, 8.275, 20.545], [7.469, 1.948, 24.682], [3.966, 0.516, 23.154], [0.467, 4.391, 24.609], [3.967, 6.798, 19.518], [5.719, 9.602, 22.663], [2.216, 6.882, 22.844], [5.72, 3.098, 24.248], [2.218, 1.63, 22.859], [9.208, 0.445, 19.127], [5.715, 6.876, 22.851], [0.462, 8.253, 20.683], [2.213, 9.606, 22.658], [9.217, 4.355, 22.658], [2.218, 3.102, 24.244], [5.718, 1.627, 22.866], [3.994, 1.547, 19.489], [3.95, 3.006, 20.89], [9.216, 1.63, 22.862], [7.467, 0.513, 23.155], [0.486, 5.498, 20.951], [9.146, 5.528, 18.963], [5.497, 8.037, 18.929], [2.214, 8.346, 24.237], [7.234, 7.154, 17.039], [5.742, 4.164, 20.493], [0.464, 5.765, 23.136], [7.47, 4.388, 24.616], [9.209, 9.605, 22.661], [9.173, 4.347, 20.571], [0.383, 6.824, 19.13], [0.466, 7.195, 24.663], [9.845, 9.537, 12.081], [3.962, 8.228, 20.939], [2.958, 1.422, 15.229], [6.16, 4.101, 16.22], [5.802, 0.657, 14.983], [0.222, 3.062, 20.134], [1.811, 8.739, 16.675], [1.982, 4.959, 16.587], [8.664, 9.891, 16.312], [5.355, 8.238, 16.37], [7.918, 2.168, 17.421], [9.671, 3.151, 16.306]]}, "structure_after_r2SCAN": {"cell_angstrom": [10.5, 10.5, 30.0], "elements": "O O Si O Si O O O O O Si Si O O O O O O O Si O O Si O O O O O Si O O O O Si O Si O Si O O Si O O O Si O O O Si O Si Si Si Si Si O O O O O O O O O Si Si Si Si O Si O Si O O O Hf O O O O O O O Hf Hf O O O O O Hf Hf O O O O O O Hf Hf O O Hf O Hf O O Hf Hf O Hf Hf O O Hf O Hf O O Hf O O O O O O Hf O Hf O O Hf O O O Hf O Hf Hf O O Hf Hf O Cs O Cs Cs O O Tl Tl Cs Tl O Tl", "tags": "111011001000011111000100110010101011101010011011010000000011000001111111212212121112222111212211112111111221122112221222212122221122111211222112111111111111", "positions_angstrom": [[2.069, 3.364, 11.961], [10.215, 4.702, 9.592], [2.036, 0.664, 9.595], [2.556, 7.418, 8.787], [1.197, 1.939, 12.027], [7.741, 1.528, 13.214], [2.048, 0.667, 7.96], [3.734, 3.728, 6.027], [1.672, 9.581, 9.893], [0.396, 8.59, 7.743], [4.088, 7.032, 8.437], [5.14, 9.681, 6.908], [4.251, 5.845, 7.349], [1.921, 0.842, 12.857], [4.475, 10.0, 11.068], [8.13, 3.984, 12.491], [0.159, 7.385, 10.002], [0.796, 5.659, 11.776], [7.866, 5.01, 7.638], [4.957, 4.532, 6.711], [5.914, 10.472, 8.109], [8.218, 0.006, 9.361], [1.022, 4.642, 8.6], [4.654, 8.32, 7.647], [6.158, 1.453, 10.203], [6.541, 8.766, 10.279], [7.579, 8.41, 7.938], [7.849, 2.363, 8.377], [8.716, 2.473, 12.366], [9.134, 9.117, 5.866], [10.266, 2.387, 12.756], [1.551, 3.405, 7.688], [7.146, 4.267, 10.0], [1.189, 8.236, 9.091], [6.454, 9.855, 12.763], [10.17, 5.98, 10.633], [4.938, 7.745, 12.196], [7.139, 3.821, 8.457], [3.478, 5.573, 11.87], [9.204, 5.132, 5.495], [2.142, 4.825, 11.332], [6.347, 9.361, 5.832], [3.873, 10.435, 6.235], [2.221, 4.86, 9.691], [5.657, 9.067, 11.611], [7.524, 7.031, 5.751], [6.124, 5.546, 11.932], [0.946, 1.548, 10.416], [2.306, 0.413, 6.377], [3.447, 1.437, 10.034], [7.704, 5.474, 6.089], [7.001, 9.549, 8.933], [0.225, 5.644, 5.882], [2.143, 3.384, 6.147], [7.676, 8.526, 6.313], [5.615, 3.677, 7.928], [6.231, 4.824, 5.682], [2.024, 1.841, 5.643], [4.833, 6.579, 9.799], [8.686, 2.069, 10.82], [0.423, 7.21, 5.426], [0.58, 5.734, 7.476], [1.295, 9.807, 5.711], [1.266, 4.502, 5.318], [0.193, 8.676, 6.151], [4.822, 6.343, 11.406], [7.525, 4.981, 11.382], [7.712, 1.485, 9.723], [8.66, 6.136, 11.17], [6.243, 0.874, 13.422], [5.099, 1.633, 12.448], [4.744, 1.091, 10.94], [9.882, 8.624, 22.342], [8.326, 4.802, 19.807], [8.133, 11.376, 24.115], [6.385, 10.088, 23.735], [4.641, 2.002, 20.538], [2.887, 6.104, 22.152], [2.976, 9.683, 18.503], [4.636, 3.694, 24.174], [3.059, 4.436, 18.421], [6.223, 4.498, 18.45], [6.316, 7.248, 18.529], [9.889, 4.845, 23.74], [1.134, 2.26, 22.641], [6.39, 6.096, 22.155], [1.138, 3.694, 24.169], [6.314, 1.979, 18.483], [1.232, 2.019, 20.453], [3.009, 7.16, 18.488], [9.883, 10.088, 23.734], [9.875, 11.2, 20.0], [4.63, 11.378, 24.11], [8.134, 8.936, 24.162], [8.099, 7.261, 20.473], [3.019, 1.894, 18.476], [4.628, 7.214, 20.524], [9.92, 9.854, 18.355], [8.134, 7.505, 22.635], [7.976, 3.223, 18.581], [8.069, 2.018, 20.484], [1.36, 8.518, 16.603], [6.406, 11.128, 20.04], [1.114, 3.253, 16.605], [2.863, 11.093, 20.075], [4.632, 8.938, 24.161], [4.634, 6.133, 24.107], [2.849, 5.829, 19.973], [1.342, 3.132, 18.527], [1.13, 11.379, 24.106], [4.633, 7.507, 22.635], [8.124, 8.614, 18.51], [8.136, 10.027, 20.08], [8.139, 3.692, 24.176], [4.635, 2.26, 22.647], [1.136, 6.135, 24.103], [4.645, 8.545, 19.026], [6.388, 11.346, 22.157], [2.885, 8.626, 22.337], [6.389, 4.842, 23.742], [2.887, 3.374, 22.353], [9.883, 2.206, 18.621], [6.384, 8.62, 22.345], [1.116, 10.007, 20.172], [2.882, 11.35, 22.152], [9.887, 6.099, 22.152], [2.887, 4.846, 23.738], [6.388, 3.371, 22.36], [4.658, 3.289, 18.995], [4.626, 4.737, 20.39], [9.885, 3.374, 22.356], [8.136, 2.257, 22.648], [1.172, 7.261, 20.431], [9.845, 7.262, 18.454], [6.212, 9.765, 18.464], [2.883, 10.09, 23.731], [7.896, 8.748, 16.575], [6.42, 5.889, 19.996], [1.134, 7.509, 22.63], [8.139, 6.132, 24.11], [9.878, 11.349, 22.155], [9.866, 6.089, 20.07], [1.043, 8.584, 18.623], [1.135, 8.939, 24.157], [11.42, 8.65, 13.589], [4.631, 9.969, 20.433], [3.436, 3.063, 14.758], [6.774, 5.855, 15.875], [5.846, 0.9, 14.933], [0.908, 4.814, 19.642], [2.682, 10.505, 16.278], [2.738, 6.707, 16.171], [9.325, 11.382, 15.94], [5.729, 9.279, 16.015], [8.486, 3.773, 16.796], [10.236, 4.759, 15.641]]}, "run_times": ["melt and quench of 2 cells with the learned potential PET-MAD, 64 runs (156 atoms): 1,880 to 4,487 s each on 4 vCPUs (AMD EPYC, Intel Xeon).", "r²SCAN relaxation, 124 runs (156 atoms): 123 to 1,184 s each on 16 vCPUs (AMD EPYC, Intel Xeon).", "HSE06 single point, 4 runs (156 atoms): 455 to 1,571 s each on 16 vCPUs (AMD EPYC, Intel Xeon)."]}